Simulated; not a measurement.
{"formula": "SrGaSnH", "space_group": "P3m1", "property": "orbital make-up of the electronic states", "method": {"name": "r²SCAN, with Löwdin's projections of the states", "program": "our DFT code", "known_error": "In our tests on 61 crystals, our DFT code and VASP agreed within 0.05 eV on a centre and 1 point on a share nine times in ten, but another choice of orbitals often changes a share by 10 to 60% of itself, and typically moves a centre by 0.1 eV, or by 0.3 for an early metal's d and 0.7 for a metal's p."}, "notes": ["Our DFT code projects the states on free atoms' orbitals, made orthogonal by Löwdin's method, and our own script averages over energy, so counts and shares are approximate.", "A shell's centre is the mean energy of the middle 80% of its filled states, over all its element's atoms, and its marks are the means around their 10% and 90% points. Its count includes its share of the bonds, so a formally empty shell has one too.", "Energies are from the valence-band top, and states are counted down to −12 eV, or −17 for Ga 4s, Ga 4p, Sn 5s and Sn 5p. A shell may have gaps between its marks, so its centre is a mean and needn't be a level. Weight in a distant band can pull a mark far out, and the centre too.", "The shares of the highest filled and the lowest empty state are means over any states that are degenerate with them. Those within 0.3 eV can differ, since a flatter band nearby can outweigh that state.", "The rest of the states lies in shells that aren't named, such as most elements' outer s, or in no orbital, as between the atoms. Most metals' empty p shells aren't projected on, so their neighbours' counts and shares take in part of that weight.", "The empty d shell of Sr is projected on for the shares, and not for the counts.", "The d shell of Sr is wide enough to take in part of the neighbours' states, so its weight in the filled states can be too high.", "These states are calculated without spin–orbit coupling, which would split Sn 5p.", "The remaining notes are on the crystal's structure and ground state.", "With spin–orbit coupling a gap in r²SCAN is usually too narrow, so it needn't be nearer the real one than the gap without."], "values": {"filled_shells": {"Ga 4s": {"electrons_per_atom": 1.1, "centre_eV": -7.39, "lower_mark_eV": -9.6, "upper_mark_eV": -2.8}, "Ga 4p": {"electrons_per_atom": 2.4, "centre_eV": -3.65, "lower_mark_eV": -7.5, "upper_mark_eV": -1.2}, "Sn 5s": {"electrons_per_atom": 1.3, "centre_eV": -7.5, "lower_mark_eV": -9.6, "upper_mark_eV": -3.9}, "Sn 5p": {"electrons_per_atom": 3.3, "centre_eV": -2.14, "lower_mark_eV": -5.8, "upper_mark_eV": -1.0}, "H 1s": {"electrons_per_atom": 1.3, "centre_eV": -5.05, "lower_mark_eV": -8.2, "upper_mark_eV": -1.5}}, "shares_within_0.3_eV_of_the_valence_band_top_percent": {"Sn 5p": 51, "Ga 4p": 38, "Sr 4d": 7, "H 1s": 2, "the rest": 2}, "shares_within_0.3_eV_of_the_conduction_band_bottom_percent": {"Sr 4d": 36, "Ga 4p": 21, "Ga 4s": 13, "Sn 5p": 9, "Sn 5s": 9, "H 1s": 2, "the rest": 11}, "shares_of_the_highest_filled_state_percent": {"Sn 5p": 54, "Ga 4p": 43, "Sr 4d": 1, "the rest": 1}, "shares_of_the_lowest_empty_state_percent": {"Sr 4d": 28, "Ga 4p": 22, "Ga 4s": 15, "Sn 5s": 12, "Sn 5p": 9, "H 1s": 1, "the rest": 14}}, "structure": {"cell": {"a": 4.447, "c": 5.164}, "sites": [["Sr", "1a", 0, 0, 0], ["Ga", "1b", "1/3", "2/3", 0.403], ["Sn", "1c", "2/3", "1/3", 0.5471], ["H", "1b", "1/3", "2/3", 0.0708]], "relaxed_in": "r²SCAN", "starting_structure": "a calculated one from the Materials Project"}, "ground_state": {"method": "r²SCAN", "program": "our DFT code", "energy_above_hull_meV_per_atom": 0, "magnetic_order": "none"}, "notes_on_the_results": {"notes": ["The remaining notes are on the crystal's structure and ground state.", "At its size, the gap in r²SCAN is typically 20 to 40% too narrow, by our tests, and can be under half the real one."]}, "run_times": {"this_property": ["Our DFT code, r²SCAN single point with density of states, 2 runs (4 atoms, 384 k-points, 2,475-point k-mesh for the density of states): 17 to 40 s each on 4 vCPUs.", "Of these, the runs added for the analysis of the shells (methods run: r²SCAN) used 2.7 vCPU-minutes.", "Of these, the runs added for the analysis of the band edges (methods run: r²SCAN) used 68 vCPU-seconds.", "A calculation may also rest on runs that weren't added for it."]}}